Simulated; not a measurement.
{"formula": "Ga3AlAs4", "space_group": "P-43m", "property": "a dopant's or impurity's charge states, levels and formation energy", "of": {"defect": "interstitial K"}, "series": ["Guests between the atoms in Ga3AlAs4 (P-43m)", "K between the atoms in different crystals"], "results": {"r²SCAN": {"method": {"name": "r²SCAN supercell at one k-point, searched from several starting structures in PBEsol, corrected for its size, and set against HSE06's band edges, with the energies of the states that are stable or nearly so from a larger supercell of 96 atoms at four k-points", "program": "VASP 6.6.1 for the supercells and the alignment of the band edges, and our DFT code for the host's permittivities, gap in HSE06 and competing phases, with our own scripts for the search, the relaxations and the size correction", "known_error": "As it's run here, against 10 measured levels of interstitials (all in Si or Ge), this method was 0.08 eV off on average, or 7% of the gap (18% at worst), where guessing mid-gap is 27% off. Any that it didn't find in the gap (2) count as at its edge. That passed our mark. The tests of the method as it's run here weren't blind: the calculation, and our rules for which values count, were refined after results on those cases had been seen, though nothing was fitted to them. Formation energies were checked only for 8 interstitial 3d metals in Si, and were 0.43 eV (16%) from measured ones on average, and mostly too low.", "formation_energies": "They are VASP's, all raised by 0.01 eV, which is our DFT code's difference from it on single points at a charge of +1, each with its own elements. That is because VASP's PAW files here are lighter."}, "values": {"host_band_gap_in_HSE06_eV": 1.67, "stable_charges": [1], "further_charges_may_be_stable": true, "transition_levels": [], "formation_energy_with_fermi_level_at_valence_band_top_eV": {"+1": 2.54}, "formation_energy_with_fermi_level_in_mid_gap_eV": 3.37, "growth_for_these_energies": {"favours_the_defect": "most", "chemical_potentials_from_elements_at_0_K_eV": {"K": -0.83}, "in_equilibrium_with": ["solid K₃Ga₁₃ from the Materials Project", "solid GaAs from the Materials Project", "solid AlAs from the Materials Project", "solid K₃Al₂As₃ from the Materials Project"]}}, "bader_charges": {"method": "Bader's partition of r²SCAN's density in our DFT code, on VASP's structures and spins, in units of e. They are usually much smaller than formal charges.", "by_the_cell's_charge": {"+1": {"guest": 0.6, "nearest_neighbours": [{"element": "Ga", "count": 3, "mean_charge": 0.7, "in_the_perfect_crystal": 0.77}, {"element": "Al", "count": 1, "mean_charge": 2.0, "in_the_perfect_crystal": 2.1}, {"element": "As", "count": 6, "mean_charge": -1.09, "in_the_perfect_crystal": -1.1}]}, "−1": {"guest": 0.72, "nearest_neighbours": [{"element": "Ga", "count": 3, "mean_charge": 0.54, "in_the_perfect_crystal": 0.77}, {"element": "As", "count": 4, "mean_charge": -1.22, "in_the_perfect_crystal": -1.1}]}}}, "second_code": {"method": "Our DFT code repeated the stable states in r²SCAN as single points on VASP's structures and spins, with its own PAW files and its own energies of the elements. It then searched each for a lower electronic state, with the spin free and the atoms held. The structures, the band edges, any change in a larger supercell and any hydrogen-like estimate are taken from the first calculation, so those aren't checked.", "formation_energy_from_the_elements_in_mid_gap": {"VASP_eV": 2.54, "dft_eV": 2.54, "difference_as_percent": 0.2}, "search_by_charge": {"+1": "It found no state more than 0.05 eV lower.", "−1": "It found no state more than 0.05 eV lower."}}}, "HSE06": {"method": {"name": "HSE06 supercell at one k-point, with the atoms relaxed from where r²SCAN left them after a search in PBEsol, and corrected for its size, with r²SCAN's changes of energy in a larger supercell of 96 atoms at four k-points", "program": "Our DFT code, after the semilocal runs in VASP 6.6.1, with our own scripts for the search, the relaxations and the size correction", "known_error": "As it's run here, against 9 measured levels of interstitials (all in Si or Ge), this method was 0.13 eV off on average, or 12% of the gap (28% at worst), where guessing mid-gap is 26% off. Any that it didn't find in the gap (2) count as at its edge. That missed our pass mark, since it lacked over a fifth of the levels. It gave no value for 1 more. The tests of the method as it's run here weren't blind: the calculation, and our rules for which values count, were refined after results on those cases had been seen, though nothing was fitted to them."}, "values": {"host_band_gap_eV": 1.67, "stable_charges": [1], "further_charges_may_be_stable": true, "transition_levels": []}}, "DD-RSH-CAM": {"method": {"name": "DD-RSH-CAM supercell at one k-point, with the atoms relaxed from where r²SCAN left them after a search in PBEsol, and corrected for its size, with r²SCAN's changes of energy in a larger supercell of 96 atoms at four k-points", "program": "Our DFT code, after the semilocal runs in VASP 6.6.1, with our own scripts for the search, the relaxations and the size correction", "known_error": "As it's run here, against 9 measured levels of interstitials (all in Si or Ge), this method was 0.23 eV off on average, or 20% of the gap (54% at worst), and mostly too high, where guessing mid-gap is 26% off. Any that it didn't find in the gap (2) count as at its edge. That missed our pass mark, since it lacked over a fifth of the levels. It gave no value for 1 more. The tests of the method as it's run here weren't blind: the calculation, and our rules for which values count, were refined after results on those cases had been seen, though nothing was fitted to them."}, "values": {"host_band_gap_eV": 1.89, "stable_charges": [1], "further_charges_may_be_stable": true, "transition_levels": []}}}, "agreement": "The functionals r²SCAN, HSE06 and DD-RSH-CAM agree that this defect can turn positive (a donor level), and that it is stable at a charge of +1. A level counts here however deep it is, and needn't dope the crystal. Further charges may be stable in each. These results aren't independent: the hybrids start from r²SCAN's structures and spins, or from each other's, and try no other charge, and r²SCAN takes HSE06's band edges.", "formation_energy_from_the_elements_in_mid_gap": {"about": "The guest comes from its element at 0 K, and any atom that it replaces returns to its own, so no compound limits their chemical potentials. The Fermi level is in the middle of HSE06's gap, and each method has its own lowest charge there. The elements have r²SCAN's structures and magnetic orders in each method, but for weak moments and moves worth under 0.05 eV, and any change that r²SCAN found in a larger supercell is added in each. Unless it's noted otherwise, the r²SCAN and rev-vdW-DF2 values are VASP's, shifted by our DFT code's difference from it on single points in r²SCAN. The HSE06 value comes from the same code and supercells as its levels, with no dispersion forces. The rev-vdW-DF2 value comes from single points in VASP on r²SCAN's structures and spins, at each charge within 0.5 eV of the lowest in r²SCAN. HSE06's and rev-vdW-DF2's formation energies haven't been checked against measurements.", "r²SCAN": {"program": "VASP, shifted towards our DFT code", "charge": 1, "energy_eV": 2.54}, "HSE06": {"program": "our DFT code", "charge": 1, "energy_eV": 2.73, "by_charge_with_fermi_level_at_valence_band_top_eV": {"+1": 1.89}}, "rev-vdW-DF2": {"program": "VASP, shifted towards our DFT code", "charge": 1, "energy_eV": 2.4}, "agreement": {"on_the_sign": "they agree", "spread_eV": 0.33, "spread_as_percent_of_the_mean_size": 13}}, "explaining_quantities": {"about": "These are for the first supercell, and the charges that came out stable, except those whose energy is only an estimate. Each functional relaxes from the last one's structure, and stops once it's predicted to gain under 8 meV more (16 in r²SCAN, after its first step), so distances may be a few hundredths of an Å off its own minimum, or still the last one's. One k-point can split bonds that should be equal, by as much as 6% for a soft centre in a narrow gap, and so a splitting of that size doesn't show a real distortion. A guest's move off its site may be false too. Orbitals are Kohn–Sham ones at the supercell's one k-point, which misses the band edges, and count from that functional's own valence-band top with no correction for the cell's charge, so they aren't transition levels. The nearest atoms needn't all be bonded.", "host_band_edges_on_r²SCAN's_structure_with_the_mean_potentials_aligned": {"r²SCAN": {"valence_band_top_eV": 0.0, "conduction_band_bottom_eV": 1.28}, "HSE06": {"valence_band_top_eV": -0.18, "conduction_band_bottom_eV": 1.49}}, "host_static_permittivity_in_r²SCAN_principal_values": [12.6, 12.6, 12.6], "r²SCAN": {"moments_and_shares": "within VASP's atomic spheres", "by_charge": {"+1": {"nearest_atoms_Å": {"Ga": [2.71, 2.72, 2.72], "Al": [2.73], "As": [2.91, 2.91, 2.91, 2.92, 2.93, 2.93]}, "largest_move_of_a_host_atom_Å": 0.27, "the_cell's_moment_μB": 0, "highest_filled_orbital": {"eV": -0.69, "percent_on_the_guest": 1}, "lowest_empty_orbital": {"eV": 1.77, "percent_on_the_guest": 5}}, "-1": {"is_settled": false, "nearest_atoms_Å": {"As": [2.82, 3.0, 3.13, 3.16], "Ga": [2.92, 3.25, 3.36]}, "largest_move_of_a_host_atom_Å": 1.88, "the_cell's_moment_μB": 0, "highest_filled_orbital": {"eV": 0.62, "percent_on_the_guest": 3}, "lowest_empty_orbital": {"eV": 1.93, "percent_on_the_guest": 1}}}}, "HSE06": {"moments_and_shares": "Hirshfeld's and Voronoi's, in our DFT code", "by_charge": {"+1": {"nearest_atoms_Å": {"Ga": [2.73, 2.73, 2.73], "Al": [2.73], "As": [2.89, 2.89, 2.89, 2.91, 2.91, 2.91]}, "largest_move_of_a_host_atom_Å": 0.29, "the_cell's_moment_μB": 0, "highest_filled_orbital": {"eV": -0.73, "percent_on_the_guest": 1}, "lowest_empty_orbital": {"eV": 2.13, "percent_on_the_guest": 2}}, "-1": {"is_settled": false, "nearest_atoms_Å": {"As": [2.85, 3.01, 3.12, 3.16], "Ga": [2.92, 3.27, 3.37]}, "largest_move_of_a_host_atom_Å": 1.89, "the_cell's_moment_μB": 0, "highest_filled_orbital": {"eV": 0.68, "percent_on_the_guest": 2}, "lowest_empty_orbital": {"eV": 2.27, "percent_on_the_guest": 1}}}}, "DD-RSH-CAM": {"moments_and_shares": "Hirshfeld's and Voronoi's, in our DFT code", "by_charge": {"+1": {"nearest_atoms_Å": {"Ga": [2.73, 2.73, 2.73], "Al": [2.73], "As": [2.88, 2.88, 2.89, 2.9, 2.9, 2.9]}, "largest_move_of_a_host_atom_Å": 0.29, "the_cell's_moment_μB": 0, "highest_filled_orbital": {"eV": -0.71, "percent_on_the_guest": 1}, "lowest_empty_orbital": {"eV": 2.17, "percent_on_the_guest": 2}}, "-1": {"is_settled": false, "nearest_atoms_Å": {"As": [2.85, 3.01, 3.11, 3.15], "Ga": [2.92, 3.26, 3.37]}, "largest_move_of_a_host_atom_Å": 1.89, "the_cell's_moment_μB": 0, "highest_filled_orbital": {"eV": 0.73, "percent_on_the_guest": 2}, "lowest_empty_orbital": {"eV": 2.31, "percent_on_the_guest": 1}}}}}, "structure": {"host": {"relaxed_in": "r²SCAN", "relaxed_by": "our DFT code", "cell": {"a": 5.671}, "sites": [["Ga", "3c", 0, 0.5, 0.5], ["Al", "1a", 0, 0, 0], ["As", "4e", 0.2498, 0.2498, 0.2498]], "starting_structure": "an ordered model of a disordered alloy, made by putting other elements into a structure from the Materials Project or the Crystallography Open Database and relaxing it with the learned potential PET-OMat"}, "defect_in_r²SCAN": {"supercell_vectors_Å": [[-5.671, -5.671, 5.671], [-5.671, 5.671, 5.671], [-5.671, 0.0, -11.342]], "the_16_nearest_atoms_from_the_guest_by_charge_Å": {"+1": [["Ga", -1.55, -1.6, 1.55], ["Ga", 1.6, 1.55, 1.56], ["Ga", -1.56, 1.55, -1.6], ["Al", 1.57, -1.58, -1.57], ["As", 0.02, 2.91, -0.02], ["As", 0.04, -0.03, 2.91], ["As", -2.91, -0.03, -0.03], ["As", 0.0, -0.04, -2.92], ["As", 2.93, -0.04, 0.01], ["As", 0.02, -2.93, -0.02], ["Ga", -1.38, 1.39, 4.27], ["Ga", -4.29, 1.4, 1.37], ["Ga", -1.4, 4.29, 1.39], ["As", -2.73, 2.72, 2.72], ["Ga", 1.41, 1.38, -4.3], ["Al", 1.42, 4.29, -1.43]], "-1, not settled": [["As", -1.42, -1.79, 1.65], ["Ga", 1.9, 1.52, -1.62], ["As", -0.69, 1.98, -2.14], ["As", 2.29, 1.9, 0.95], ["As", 2.23, -1.07, -1.97], ["Ga", -2.14, 0.42, 2.41], ["Ga", -2.13, -2.54, -0.55], ["Al", 0.77, -2.51, 2.42], ["Ga", -2.03, 3.27, -0.6], ["As", -3.42, 1.83, 0.84], ["Ga", -2.03, 0.43, -3.43], ["As", -3.43, -0.99, -1.96], ["Al", 0.85, 3.26, 2.31], ["As", -0.59, 1.83, 3.7], ["Al", 0.84, -2.44, -3.4], ["Ga", 3.65, 0.42, 2.3]]}}}, "notes": {"on all the methods": ["Charges from +1 to −1 were calculated, in a supercell of 48 atoms whose images lie 9.8 Å apart. There, at one mean-value k-point, away from Γ, VASP relaxed 81 defect structures with PBEsol, and then, with r²SCAN, the best at each charge that the defect held. A relaxation stops, often at its first step in the second functional, once it is predicted to gain under 4 meV more in the first or 8 meV in the second (16 after its first step), and that gain is counted. One that runs out of steps may have up to 50 meV left. The size correction (after Kumagai and Oba) uses a static permittivity of 12.6. Of the structures in PBEsol, 60 began from random places, at charges of +1, 0 and −1, and ten of these came to no usable end. An earlier best structure at each such charge was also relaxed further in PBEsol, towards a tolerance of 0.2 meV. Where PBEsol left other forms near the best there, the lowest few were relaxed in r²SCAN too. Last, one in PBEsol began from the best structure of a nearby charge. That stage, with its finds carried to nearby charges, lowered the first supercell's own state by 0.06 eV at 0 and 1.13 eV at −1.", "At a charge of −1 the defect has more electrons than its kind usually holds. The extra electrons may be trapped on the host's atoms beside it, and no run shows whether they would be lower if trapped far away.", "Only its likeliest places and some random ones were calculated, so a lower one may have been missed.", "A guest that takes a host atom's site, and leaves that atom between the others, can count as this defect too, but the search often misses such forms. The values aren't compared with those of the two as separate defects, which may cost less.", "Only the nearest neighbours are listed, so longer bonds may be left out.", "Every value leaves out spin–orbit coupling, which in r²SCAN narrows the host's gap by 0.10 eV (8%).", "The host was relaxed with its symmetry kept. On a coarser k-mesh that both codes took, VASP's gap with the supercell's PAW files differs from our DFT code's in HSE06 by −0.017 eV (−1.0%), and in DD-RSH-CAM by −0.084 eV (−4.5%). The conduction-band bottom is set by our DFT code's gap, so depths below it from VASP's cells would change by as much against VASP's own.", "DD-RSH-CAM's share of exact exchange comes from the electronic permittivity in r²SCAN, and wasn't made self-consistent. Fitted to the screening in the random-phase approximation on r²SCAN's bands, its inverse range is 1.20 Å⁻¹.", "The search can still miss a lower structure. In 91 settled defects of a random sample, twelve further random starting structures at each charge that they held lowered the least energy at some Fermi level by over 0.1 eV in 11, in r²SCAN's first supercell. The median of those falls was 0.4 eV (17% of the gap), and the largest 1.9 eV. Counting unstable charges too, 27 of 424 states fell by over 0.1 eV. This record's search had one more round than was tested there, and how often that still misses a structure wasn't measured.", "At a charge of 0, the search's last stage replaced its earlier state, for a gain of under 0.5 eV. That earlier state could still be the lower in a larger supercell or a hybrid.", "To scale any error here, 0.1 eV is 6% of this crystal's gap in HSE06. The tests and other runs of ours that the methods' notes cite mostly used earlier builds of the programs."], "on r²SCAN": ["Aligned by the mean electrostatic potential, HSE06's valence-band top lies 0.18 eV below r²SCAN's, and its conduction-band bottom 0.21 eV above r²SCAN's, whose gap is 1.28 eV with the supercell's settings. Unless it is said below, a deep level stays put while those edges move, so its depth changes by that edge's shift.", "With r²SCAN, VASP also relaxed the states that are stable or nearly so in a larger supercell, of 96 atoms whose images lie 13.9 Å apart, and corrected them likewise. That changed their energies by +0.01 eV at +1, −0.11 eV at 0 and −0.16 eV at −1. In that cell they and the perfect crystal were last relaxed with four k-points in place of one, which by itself changed their energies by up to 0.12 eV. The results include those changes, while the structures are the first cell's. Any other charge takes the change of the nearest one that was repeated. Counting from the valence-band top, the first cell alone gave (+1/−1) at 1.58 eV. Not all of that is settled.", "At a charge of +1, it has 3 Ga at 2.72 Å, 1 Al at 2.73 Å and 6 As at 2.91 to 2.93 Å. At a charge of −1, it has 4 As at 2.82 to 3.16 Å and 3 Ga at 2.92 to 3.36 Å, and one Ga atom has moved 1.9 Å away from it.", "These energies put the crystal 3 meV per atom above its competing phases of other formulas, which is within the functional's error, so it is taken as level with them, which narrows the chemical potentials' range or fixes them. From its element at 0 K, whatever else that would form, it costs 0.83 eV less.", "A charge more negative than 0 would be unusual for this defect, and isn't counted. Whether a charge more negative than +1 is stable isn't known, since that turns on an energy that this method can't give.", "These numbers aren't settled, and are only for information. With the Fermi level at the valence-band top, the formation energy came out at 5.51 eV at a charge of −1. Counted from the valence-band top, the runs put the level (+1/−1) at 1.49 eV.", "The chemical potentials rest on energies at 0 K in r²SCAN, by our DFT code, of the elements, the host and any competing phases, each relaxed within its symmetry and searched for lower magnetic states in small cells. Those phases were picked from lists of known and predicted crystals by earlier calculations and learned potentials' estimates, so one may have been missed. Unmeasured cells that seem to be only the host with a little of the guest weren't counted."], "on HSE06": ["Our DFT code then relaxed the perfect cell and three of the defect's structures in HSE06, on the same lattice. The perfect cell's atoms hardly moved. The valence-band top and the gap of 1.67 eV are HSE06's by our DFT code for the crystal's own cell, whose atoms were relaxed likewise, but on a k-mesh and with its symmetry kept. That hardly changed the gap.", "The study in r²SCAN has these doubts. A charge more negative than 0 would be unusual for this defect, and isn't counted. Whether a charge more negative than +1 is stable isn't known, since that turns on an energy that this method can't give. The hybrid started only from its structures, so a level beside a charge of −1 isn't settled here either.", "At each structure's end our DFT code searched for a lower electronic state, with the net spin free. The atoms were held in that search, so it can miss a state that is lower only once they have moved. For the states that count it found none more than 0.03 eV lower.", "With r²SCAN, VASP also relaxed the states that are stable or nearly so in a larger supercell, of 96 atoms whose images lie 13.9 Å apart, and corrected them likewise. That changed their energies by +0.01 eV at +1, −0.11 eV at 0 and −0.16 eV at −1. In that cell they and the perfect crystal were last relaxed with four k-points in place of one, which by itself changed their energies by up to 0.12 eV. HSE06 wasn't run in that cell, and its energies at those charges are given the same changes. Any other charge takes the change of the nearest one that was repeated.", "As the Fermi level rises through the gap, the defect's charge seems to go from +1 to −1. (+1/−1) isn't settled, and came out 1.51 eV above the valence-band top and 0.16 eV below the conduction-band bottom. It takes more than one electron at once (negative U), and there the charge 0 lies 0.16 eV higher by a hydrogen-like estimate.", "Counting from the valence-band top, the study from r²SCAN's energies, in the same gap, has (+1/−1) at 1.49 eV. Not all of that study's levels are settled.", "At a charge of +1, it has 3 Ga at 2.73 Å, 1 Al at 2.73 Å and 6 As at 2.90 Å. At a charge of −1, it has 4 As at 2.85 to 3.16 Å and 3 Ga at 2.92 to 3.37 Å, and one Ga atom has moved 1.9 Å away from it.", "The defect's own relaxation in HSE06 gained 0.01 eV at +1, 0.01 eV at 0 and 0.01 eV at −1."], "on DD-RSH-CAM": ["Our DFT code then relaxed the perfect cell and three of the defect's structures in DD-RSH-CAM, on the same lattice. The perfect cell's atoms moved by up to 0.01 Å, which gained 0.01 eV, and the defect's structures were given the same moves beforehand. The valence-band top and the gap of 1.89 eV are DD-RSH-CAM's by our DFT code for the crystal's own cell, whose atoms were relaxed likewise, but on a k-mesh and with its symmetry kept. That widened the gap by 0.01 eV. DD-RSH-CAM's share of exact exchange falls from 100% at short range to 9% at long range, which is the inverse of the crystal's electronic permittivity, and is half way between at 0.4 Å.", "The study in r²SCAN has these doubts. A charge more negative than 0 would be unusual for this defect, and isn't counted. Whether a charge more negative than +1 is stable isn't known, since that turns on an energy that this method can't give. The hybrid started only from its structures, so a level beside a charge of −1 isn't settled here either.", "At each structure's end our DFT code searched for a lower electronic state, with the net spin free. The atoms were held in that search, so it can miss a state that is lower only once they have moved. For the states that count it found none more than 0.03 eV lower.", "With r²SCAN, VASP also relaxed the states that are stable or nearly so in a larger supercell, of 96 atoms whose images lie 13.9 Å apart, and corrected them likewise. That changed their energies by +0.01 eV at +1, −0.11 eV at 0 and −0.16 eV at −1. In that cell they and the perfect crystal were last relaxed with four k-points in place of one, which by itself changed their energies by up to 0.12 eV. DD-RSH-CAM wasn't run in that cell, and its energies at those charges are given the same changes. Any other charge takes the change of the nearest one that was repeated.", "As the Fermi level rises through the gap, the defect's charge seems to go from +1 to −1. (+1/−1) isn't settled, and came out 1.57 eV above the valence-band top and 0.32 eV below the conduction-band bottom. It takes more than one electron at once (negative U), and there the charge 0 lies 0.31 eV higher by a hydrogen-like estimate.", "Counting from the valence-band top, the study from r²SCAN's energies, in HSE06's gap of 1.7 eV, has (+1/−1) at 1.49 eV. That puts (+1/−1) 0.18 eV below HSE06's conduction-band bottom. Not all of that study's levels are settled.", "At a charge of +1, it has 3 Ga at 2.73 Å, 1 Al at 2.73 Å and 6 As at 2.89 Å. At a charge of −1, it has 4 As at 2.85 to 3.15 Å and 3 Ga at 2.92 to 3.37 Å, and one Ga atom has moved 1.9 Å away from it.", "The defect's own relaxation in DD-RSH-CAM gained 0.01 eV at +1, 0.01 eV at 0 and 0.01 eV at −1."]}, "run_times": ["HSE06 single point, with a search for lower states, in our DFT code (48 atoms): 113 s on 8 vCPUs (AMD EPYC).", "HSE06 relaxation, with a search for lower states, in our DFT code, 4 runs (48 to 49 atoms): 70 to 376 s each on 8 vCPUs (AMD EPYC, Intel Xeon).", "HSE06 band edges of the host in our DFT code (8 atoms): 5 s on 16 vCPUs (AMD EPYC).", "HSE06 relaxation of the host's own cell in our DFT code (8 atoms): 14 s on 8 vCPUs (AMD EPYC).", "HSE06 band edges of the host in our DFT code (8 atoms): 12 s on 8 vCPUs (AMD EPYC).", "DD-RSH-CAM single point, with a search for lower states, in our DFT code (48 atoms): 141 s on 8 vCPUs (AMD EPYC).", "DD-RSH-CAM relaxation, with a search for lower states, in our DFT code, 4 runs (48 to 49 atoms): 105 to 466 s each on 8 vCPUs (AMD EPYC, Intel Xeon).", "DD-RSH-CAM band edges of the host in our DFT code (8 atoms): 8 s on 16 vCPUs (AMD EPYC).", "DD-RSH-CAM relaxation of the host's own cell in our DFT code (8 atoms): 29 s on 8 vCPUs (Intel Xeon).", "DD-RSH-CAM band edges of the host in our DFT code (8 atoms): 76 s on 8 vCPUs (Intel Xeon).", "HSE06 single point of a reference in our DFT code (1 atoms): 9 s on 8 vCPUs (AMD EPYC).", "r²SCAN single point, with a search for lower states, in our DFT code, 3 runs (48 to 49 atoms): 27 to 94 s each on 8 vCPUs (AMD EPYC, Intel Xeon).", "r²SCAN single point of a reference in our DFT code (1 atoms): 6 s on 8 vCPUs (Intel Xeon).", "G₀W₀ of the host in our DFT code (8 atoms): 9 s on 16 vCPUs (AMD EPYC).", "G₀W₀ of a doped supercell in our DFT code, 2 runs (49 atoms): 41 to 167 s each on 16 vCPUs (AMD EPYC, Intel Xeon)."]}